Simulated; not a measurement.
{"formula": "NiP3O9", "space_group": "P-1", "property": "altermagnetism and spin splitting", "method": {"name": "r²SCAN+U (U = 2.4 eV on Ni)", "program": "dft", "known_error": "Its classing of a given order agreed with a second analysis for all 137 antiferromagnets in our tests, so it is as sure as the calculated order and structure."}, "notes": ["The remaining notes are on the crystal's structure and ground state.", "In our tests on oxides, the gap in r²SCAN with a U missed measured ones by 0.5 eV on average, and was about as often too wide as too narrow.", "r²SCAN+U can choose the wrong magnetic order, or give one to a crystal that really has none."], "values": {"is_altermagnet": false, "largest_spin_moment_within_a_sphere_μB": 1.79}, "structure": {"cell": {"a": 6.522, "b": 6.855, "c": 7.343, "alpha": 103.1, "beta": 93.01, "gamma": 94.6}, "sites": [["Ni", "2i", 0.1472, 0.093, 0.3631], ["P", "2i", 0.142, 0.2191, 0.9616], ["P", "2i", 0.3164, 0.475, 0.7299], ["P", "2i", 0.3378, 0.9064, 0.7079], ["O", "2i", 0.0538, 0.8468, 0.1566], ["O", "2i", 0.1411, 0.2633, 0.1687], ["O", "2i", 0.1631, 0.9185, 0.5692], ["O", "2i", 0.1915, 0.3533, 0.5595], ["O", "2i", 0.2467, 0.4243, 0.917], ["O", "2i", 0.2864, 0.7036, 0.7782], ["O", "2i", 0.3155, 0.0678, 0.8982], ["O", "2i", 0.4626, 0.5665, 0.3063], ["O", "2i", 0.4486, 0.0779, 0.3431]], "relaxed_in": "r²SCAN+U (U = 2.4 eV on Ni)", "starting_structure": "a calculated one from the Alexandria database"}, "ground_state": {"method": "r²SCAN+U", "program": "dft", "energy_above_hull_meV_per_atom": 99, "magnetic_order": "antiferromagnetic"}, "notes_on_the_results": {"notes": ["In the calculated order, spins are parallel out to 3.24 Å, and opposed in all of the Ni–Ni pairs at 5.29 Å and in all at 5.40 Å. The real crystal's pattern can be another.", "It isn't an altermagnet, since a translation takes one spin's atoms to the other's, which makes the two spins' bands the same at every k-point. None of the orders that were searched is one.", "The remaining notes are on the crystal's structure and ground state.", "Another structure of this formula, one from the Materials Project in space group P1, lies 37 meV per atom below the crystal."]}}